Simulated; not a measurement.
{"formula": "Sr3(BO3)2", "space_group": "C2/m", "property": "orbital make-up of the electronic states", "method": {"name": "r²SCAN, with Löwdin's projections of the states", "program": "our DFT code", "known_error": "In our tests on 61 crystals, our DFT code and VASP agreed within 0.05 eV on a centre and 1 point on a share nine times in ten, but another choice of orbitals often changes a share by 10 to 60% of itself, and typically moves a centre by 0.1 eV, or by 0.3 for an early metal's d and 0.7 for a metal's p."}, "notes": ["Our DFT code projects the states on free atoms' orbitals, made orthogonal by Löwdin's method, and our own script averages over energy, so counts and shares are approximate.", "A shell's centre is the mean energy of the middle 80% of its filled states, over all its element's atoms, and its marks are the means around their 10% and 90% points. Its count includes its share of the bonds, so a formally empty shell has one too.", "What a shell has below the lowest energy that is counted, as in the 2s bands of N, O and F, is left out, so its count can be short.", "Energies are from the valence-band top, and states are counted down to −12 eV. A shell may have gaps between its marks, so its centre is a mean and needn't be a level. Weight in a distant band can pull a mark far out, and the centre too.", "The shares of the highest filled and the lowest empty state are means over any states that are degenerate with them. Those within 0.3 eV can differ, since a flatter band nearby can outweigh that state.", "The empty d shell of Sr is projected on for the shares, and not for the counts.", "The d shell of Sr is wide enough to take in part of the neighbours' states, so its weight in the filled states can be too high.", "The remaining notes are on the crystal's structure and ground state.", "The gap in r²SCAN is typically 20 to 30% too narrow, by our tests."], "caution": "Some of these results are doubtful; see the notes after them.", "structure": {"cell": {"a": 9.353, "b": 5.327, "c": 6.67, "beta": 118}, "sites": [["Sr", "2a", 0, 0, 0], ["Sr", "4i", 0.2002, 0, 0.6754], ["B", "4i", 0.4618, 0, 0.2626], ["O", "4i", 0.296, 0, 0.1441], ["O", "8j", 0.049, 0.277, 0.3173]], "relaxed_in": "r²SCAN", "starting_structure": "a calculated one from the Alexandria database"}, "values": {"filled_shells": {"B 2p": {"electrons_per_atom": 1.1, "centre_eV": -4.17, "lower_mark_eV": -4.7, "upper_mark_eV": -3.1}, "O 2p": {"electrons_per_atom": 5.1, "centre_eV": -2.47, "lower_mark_eV": -5.0, "upper_mark_eV": -0.7}}, "shares_within_0.3_eV_of_the_valence_band_top_percent": {"O 2p": 95, "Sr 4d": 4, "the rest": 1}, "shares_within_0.3_eV_of_the_conduction_band_bottom_percent": {"Sr 4d": 49, "O 2p": 8, "B 2p": 2, "the rest": 41}, "shares_of_the_highest_filled_state_percent": {"O 2p": 99, "the rest": 1}, "shares_of_the_lowest_empty_state_percent": {"Sr 4d": 47, "O 2p": 6, "B 2p": 2, "the rest": 46}}, "ground_state": {"method": "r²SCAN", "program": "our DFT code", "energy_above_hull_meV_per_atom": 49, "magnetic_order": "none"}, "notes_on_the_results": {"notes": ["The rest of the states lies in shells that aren't named, such as most elements' outer s, or in no orbital, as between the atoms. At the conduction-band bottom it is so large that the named shells are a poor description. Most metals' empty p shells aren't projected on, so their neighbours' counts and shares take in part of that weight.", "The remaining notes are on the crystal's structure and ground state.", "The crystal lies 49 meV per atom above another structure of this formula, a measured one (COD 1100067) in space group R-3c."]}, "run_times": {"this_property": ["Our DFT code, r²SCAN single point with density of states, 2 runs (11 atoms, 6×6×6 k-mesh, 14×14×14 k-mesh for the density of states): 33 to 35 s each on 16 vCPUs.", "Of these, the runs added for the analysis of the shells (methods run: r²SCAN) used 8.8 vCPU-minutes.", "Of these, the runs added for the analysis of the band edges (methods run: r²SCAN) used 9.3 vCPU-minutes.", "A calculation may also rest on runs that weren't added for it."]}}